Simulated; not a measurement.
{"formula": "Li2AgLaCl6", "space_group": "R3", "property": "spin–orbit splittings at the band edges", "method": {"name": "r²SCAN with spin–orbit coupling", "program": "dft", "known_error": "In our tests on 11 semiconductors with no atom heavier than tellurium, r²SCAN's split-off energies were typically 5% under the measured ones (in Carrier and Wei, arXiv:cond-mat/0403409), while its gaps are usually too narrow, and its spin splittings have had only one test against measurement (Sakano et al., arXiv:1205.3005)."}, "notes": ["The bands, and so the gap, were made self-consistent with spin–orbit coupling, with no atom moved.", "Coordinates of k are in the reciprocal axes of the conventional cell.", "The remaining notes are on the crystal's structure and ground state.", "r²SCAN puts Cu's and Ag's filled d levels too high, so such a compound's gap is typically 1 to 2 eV too narrow, and can close."], "structure": {"cell": {"a": 6.735, "c": 17.957}, "sites": [["Li", "3a", 0, 0, 0], ["Li", "3a", 0, 0, 0.4968], ["Ag", "3a", 0, 0, 0.2119], ["La", "3a", 0, 0, 0.7017], ["Cl", "9b", 0.0087, 0.3779, 0.2608], ["Cl", "9b", 0.0104, 0.6256, 0.7614]], "relaxed_in": "r²SCAN", "starting_structure": "a calculated one from the Alexandria database"}, "values": {"r²SCAN_gap_without_the_coupling_eV": 3.87, "r²SCAN_gap_with_the_coupling_eV": 3.75, "valence_top_at": "near k = (0, 0, 0.75)", "conduction_bottom_at": "near k = (0.06, 0.06, 0.08)", "valence_spin_splitting_meV": 33, "conduction_spin_splitting_meV": 4, "conduction_spin_splitting_coefficient_α_eV_Å": "under 0.05"}, "ground_state": {"method": "r²SCAN", "program": "dft", "energy_above_hull_meV_per_atom": 59, "magnetic_order": "none"}, "notes_on_the_results": {"notes": ["Without the coupling, neither edge is a threefold level that lies clear of the other bands, so no split-off energy is given.", "Spins at the valence edge: the band's two branches lie 33 meV apart, with their spins along [0 0 1]. The edge is a valley away from the k-points at which time reversal makes them meet, so it has no linear coefficient. Of such points the band comes nearest to the edge at the zone-boundary point k = (0, 0, 1.5), 93 meV lower, near which its branches part by 2αk, with α of 0.52 eV Å along [0 0 1] and next to nothing across it.", "Spins at the conduction edge: the band's two branches lie 4.3 meV apart. The edge lies 0.108 Å⁻¹ from Γ, where time reversal makes them meet, and under 1 meV lower than the band there. Near Γ they have no splitting that is linear in k, or one with a coefficient under 0.05 eV Å. The fit gives about 0.022, which is too small to be resolved here."]}, "run_times": {"this_property": ["r²SCAN+SOC single point with band energies (10 atoms, 50 k-points, with a search for the band edges over many further k-points): 30 s on 16 vCPUs (Intel Xeon)."]}}